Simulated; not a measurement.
{"formula": "Tl3TiF6", "space_group": "Immm", "property": "magnetic ground state among collinear orders", "method": {"name": "r²SCAN+U (U = 1.4 eV on Ti)", "program": "dft", "known_error": "On oxides and halides with a U in our tests, it told rightly whether a magnet has a net moment or is an antiferromagnet in 158 of 184, missed measured ordered moments by 0.3 μB on average, and gave an order to 10 of 11 that really have none. Its competing phases and elements may have used one too. Put on one zero, their energies agreed within 0.13 meV per atom in nine of ten, but about one magnetic run in fifty ended in another state."}, "notes": ["The moments are spins alone, and a site's is that within a sphere whose radius is about 0.4 of its atom's shortest bond.", "The values with spin–orbit coupling rest on a further run, with no atom moved and the spins started along c. All the others leave it out.", "In our tests on five chlorides and bromides, the gap in r²SCAN with a U was up to 1.5 eV too narrow. We have tested no fluoride, whose gap may be several eV too narrow.", "With spin–orbit coupling a gap in r²SCAN+U is usually too narrow, so it needn't be nearer the real one than the gap without.", "A U can give moments to a compound with one d electron that really has none, as it does the metal SrVO₃, and VO₂, whose ions really pair.", "With a U, an order of the d orbitals can distort a crystal far more than it really does."], "caution": "Some of these results are doubtful; see the notes after them.", "values": {"magnetic_order": "ferromagnetic", "kind_of_order_is_decided_in_this_method": false, "net_moment_μB_per_formula_unit": 1.0, "magnetisation_T": 0.059, "site_moments_μB": {"Ti": 0.72}, "with_spin_orbit": {"sizes_of_spin_moments_μB": {"Ti": 0.72}, "net_spin_moment_μB_per_formula_unit": 1.0}, "without_it_on_the_same_k_points": {"sizes_of_spin_moments_μB": {"Ti": 0.72}, "net_spin_moment_μB_per_formula_unit": 1.0}, "list_of_orders": [{"order": "spins opposed in all of the Ti–Ti pairs at 5.97 Å, half at 6.56 Å and none at 7.06 Å", "energy_meV_per_magnetic_atom": -0.2}, {"order": "spins opposed in all of the Ti–Ti pairs at 5.97 Å, half at 6.56 Å and all at 7.06 Å", "energy_meV_per_magnetic_atom": -0.1}, {"order": "parallel spins", "energy_meV_per_magnetic_atom": 0}, {"order": "spins opposed in none of the Ti–Ti pairs at 5.97 Å, half at 6.56 Å and all at 7.06 Å", "energy_meV_per_magnetic_atom": 0.0}]}, "structure": {"cell": {"a": 5.97, "b": 7.056, "c": 9.308}, "sites": [["Tl", "2a", 0, 0, 0], ["Tl", "4j", 0.5, 0, 0.2869], ["Ti", "2c", 0.5, 0.5, 0], ["F", "4i", 0, 0, 0.2856], ["F", "8n", 0.2518, 0.3158, 0]], "relaxed_in": "r²SCAN+U (U = 1.4 eV on Ti)", "starting_structure": "a calculated one from the Materials Project"}, "ground_state": {"method": "r²SCAN+U", "program": "dft", "energy_above_hull_meV_per_atom": 51}, "notes_on_the_results": {"notes": ["By their coarse meshes of k-points, the list's energies can be several meV off.", "The lowest orders that were compared lie within 1 meV per magnetic atom of each other, so in this method the crystal would order only below about 10 K, if at all, unless other pairs of spins couple more strongly.", "The crystal's relaxation began in space group Fm-3m with 10 atoms in the primitive cell, and didn't keep that symmetry.", "Another structure of this formula, one from the Materials Project in space group Immm too but with its atoms arranged differently, lies 6 meV per atom below the crystal.", "The magnetic order is undecided, since the lowest states are too close to rank with confidence. One of them has opposed spins and no net moment, and the values are for another.", "No state is clearly lower than this one, of those found from nine collinear starts. The list's distances and energies, per Ti, are from rougher runs with fewer k-points, on the structure relaxed from parallel spins. With the full k-points, and relaxed only where that promised a gain, the best other state lies 0.2 meV per Ti lower. That is so slight that parallel spins are shown by convention. The list leaves out further states, from 0.0 up.", "The electrons with a U may settle in several states, and this is the lowest that a search found in this cell. The orbitals with a U have less symmetry than the starting structure, and the atoms were free to follow. A run that starts from free atoms' orbitals, with high parallel spins, ends instead in a metal. That lies 39 meV per atom above the lowest state that a search of the orbitals finds, with both on a starting guess that a learned potential had relaxed and DFT hadn't."]}}